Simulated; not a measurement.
{"formula": "SrNiSi", "space_group": "P2_13", "property": "relaxed structure and formation energy", "method": {"name": "r²SCAN", "program": "dft", "known_error": "On alloys and other crystals with few anions or none in our tests, it missed measured formation enthalpies by 0.05 eV per atom and volumes by 1.5% on average. Its competing phases and elements may have used one too. Put on one zero, their energies agreed within 0.13 meV per atom in nine of ten, but about one magnetic run in fifty ended in another state."}, "notes": ["A learned potential took the relaxation's first steps, and DFT finished it. No distortion of lower symmetry was looked for, except any that an order of spins or orbitals brings, so the crystal may be unstable against one.", "The hull is built from a list of measured and predicted phases of these elements, in the same method. Most of those were relaxed by a learned potential and then loosely by DFT, which in a few left the potential's cell as it was.", "In our tests the cohesive energies of 22 transition metals missed by 0.4 eV per atom on average, and a compound carries its elements' errors in proportion.", "The states at the Fermi level are averaged over about 0.1 eV.", "The formation energy is relative to fcc Sr (ferromagnetic in r²SCAN, unlike the real metal; the moments lower that metal by about 8 meV per Sr atom), ferromagnetic fcc Ni and diamond Si."], "values": {"formation_energy_eV_per_atom": -0.552, "energy_above_hull_meV_per_atom": 0, "cohesive_energy_eV_per_atom": 4.26, "band_gap_eV": 0.0, "states_at_fermi_level_per_eV_per_atom": 0.2, "unenhanced_sommerfeld_coefficient_mJ_per_K2_per_mol_of_atoms": 0.46, "density_g_per_cm3": 4.66, "volume_Å3_per_atom": 20.71, "magnetic_order": "none", "dimensions_of_bonding": 3, "is_polar": false, "nearest_neighbours_Å": {"Ni–Si": 2.26, "Sr–Ni": 2.91}, "neighbours": {"Sr": "4 Ni (1 at 2.91 and 3 at 3.22 Å) and 4 Si (1 at 3.19 and 3 at 3.32 Å) [3 more Si at 3.49 Å]", "Ni": "3 Si at 2.26 Å and 4 Sr (1 at 2.91 and 3 at 3.22 Å)", "Si": "3 Ni at 2.26 Å and 4 Sr (1 at 3.19 and 3 at 3.32 Å) [3 more Sr at 3.49 Å]"}, "shortest_distances_of_other_pairs_Å": {"Sr–Sr": 3.86, "Si–Si": 3.88, "Ni–Ni": 3.89}, "lowest_mixture_of_other_formulas": [{"formula": "SrNi5Si3", "space_group": "Cmcm", "share_of_atoms": 0.6, "formation_energy_eV_per_atom": -0.587, "structure_is_from": "Alexandria"}, {"formula": "Sr2Si", "space_group": "Pnma", "share_of_atoms": 0.4, "formation_energy_eV_per_atom": -0.463, "structure_is_from": "the Materials Project"}], "energy_above_that_mixture_meV_per_atom": -15}, "structure": {"cell": {"a": 6.287}, "sites": [["Sr", "4a", 0.1105, 0.1105, 0.1105], ["Ni", "4a", 0.8431, 0.8431, 0.8431], ["Si", "4a", 0.4035, 0.4035, 0.4035]], "relaxed_in": "r²SCAN", "before_relaxation": {"source": "a calculated one from the Open Quantum Materials Database", "space_group": "P2_13", "cell": {"a": 6.318}, "sites": [["Sr", "4a", 0.1121, 0.1121, 0.1121], ["Ni", "4a", 0.8421, 0.8421, 0.8421], ["Si", "4a", 0.405, 0.405, 0.405]]}}, "notes_on_the_results": {"notes": ["Another structure of this formula, one built by analogy with a form of SrNiGe, in space group Pnma, lies 13 meV per atom above the crystal.", "The relaxed crystal is itself among the listed phases, one built by analogy with a form of SrPdSi.", "No lower state came from starting with parallel spins.", "Its electrons could fill whole bands, but these overlap the next by at least 0.76 eV."]}, "run_times": {"relaxation_and_ground_state": ["The learned potential PET-OMat, first guess at the structure, which DFT may not use (12 atoms): 7 s on 4 vCPUs (Intel Xeon).", "r²SCAN single point, 5 runs (12 atoms): from 9 s (128 k-points, light settings) to 34 s (432 k-points) on 4 vCPUs (AMD EPYC), summing to 1.8 min.", "r²SCAN relaxation (12 atoms, 250 k-points, 5 steps): 13 s on 16 vCPUs (AMD EPYC).", "r²SCAN single point with band energies (12 atoms, 250 k-points, bands at 60 k-points): 13 s on 16 vCPUs (AMD EPYC).", "Together these used 15 vCPU-minutes."]}}